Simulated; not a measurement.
{"formula": "SnF4", "space_group": "I4/mmm", "property": "point defect", "of": {"defect": "Sb on Sn's site"}, "method": {"name": "HSE06 supercell at one k-point, with the atoms held where r²SCAN+rVV10 left them after a search in PBEsol, and corrected for its size", "program": "VASP 6.6.1, with our DFT code for the band gap and the permittivities, and pydefect 0.10.1 for the correction", "known_error": "Twenty donors' levels were 0.13 eV from measured ones on average, but the eight deeper than 0.1 eV were 0.3 off and the worst 1.2."}, "notes": ["Charges from +1 to −1 were calculated, in a supercell of 80 atoms whose images lie 11.2 Å apart. There, at one mean-value k-point, away from Γ, VASP relaxed nine defect structures with PBEsol, and then, with r²SCAN+rVV10, the best at each charge that the defect held. A relaxation stops, often at its first step in the second functional, once it is predicted to gain under 4 meV more in the first or 8 meV in the second, and that gain is counted. One that runs out of steps may have up to 50 meV left. The size correction (after Kumagai and Oba) uses a static permittivity of 4.0 to 10.5 by axis.", "VASP then ran HSE06 on three of the defect's structures and on the perfect cell, with the atoms held. Those are the states that were stable in r²SCAN or might become so, and the hybrid hasn't tested any other charge. The valence-band top is the perfect cell's highest level, moved by r²SCAN's step from its k-point to the true top, and the gap of 5.7 eV is HSE06's by our DFT code. These values leave out spin–orbit coupling, which hardly changes the ground state's gap.", "Only the nearest neighbours are listed, so longer bonds may be left out.", "The remaining notes are on the crystal's structure and ground state.", "The gap of a halide in r²SCAN+rVV10 is typically 25 to 35% too narrow, by our tests."], "caution": "Some of these results are doubtful; see the notes after them.", "structure": {"cell": {"a": 4.062, "c": 7.67}, "sites": [["Sn", "2a", 0, 0, 0], ["F", "4c", 0, 0.5, 0], ["F", "4e", 0, 0, 0.2462]], "relaxed_in": "r²SCAN+rVV10", "starting_structure": "a measured one from the Crystallography Open Database"}, "values": {"host_band_gap_eV": 5.67, "stable_charges": [1, 0, -1], "transition_levels": [{"charges": "+1/0", "above_valence_band_eV": 4.61, "below_conduction_band_eV": 1.06}, {"charges": "0/-1", "above_valence_band_eV": 4.91, "below_conduction_band_eV": 0.77}]}, "ground_state": {"method": "r²SCAN+rVV10", "program": "our DFT code", "energy_above_hull_meV_per_atom": 0, "magnetic_order": "none"}, "notes_on_the_results": {"notes": ["As the Fermi level rises through the gap, the defect's charge goes from +1 to 0, then −1. (+1/0) lies 4.61 eV above the valence-band top and 1.06 eV below the conduction-band bottom. (0/−1) lies 4.91 eV above the valence-band top and 0.77 eV below the conduction-band bottom.", "Counting from the valence-band top, the study from r²SCAN+rVV10's energies, in the same gap, has (+1/0) at 4.53 eV; (0/−1) at 4.84 eV.", "At a charge of +1, it has 6 F at 1.85 to 1.93 Å, where Sn had 6 F at 1.89 to 2.03 Å. At a charge of 0, with one unpaired electron and 70% of the atoms' spin on one Sb and two F, it has 6 F at 1.92 to 2.06 Å, where Sn had 6 F at 1.89 to 2.03 Å. At a charge of −1, it has 6 F at 2.00 to 2.17 Å, where Sn had 6 F at 1.89 to 2.03 Å.", "HSE06 often makes so wide a gap too narrow, by a few tenths of an eV or, in the widest, by over 2 eV, so levels may lie further from one edge or both than is given, and one just inside the true gap may be missed.", "The remaining notes are on the crystal's structure and ground state.", "Learned potentials relaxed some other structures of this formula and put them higher, and DFT didn't calculate them, so one may still be lower."]}, "run_times": {"this_property": ["Our DFT code, r²SCAN single point, 2 runs (5 atoms): 4 s (128 k-points) and 6 s (600 k-points) on 4 vCPUs (AMD EPYC).", "Our DFT code, r²SCAN single point with band energies, 3 runs (5 atoms): from 4 s (7×7×7 k-mesh, bands at 4 k-points) to 7 s (128 k-points, bands at 90 k-points) on 4 vCPUs (AMD EPYC), summing to 16 s.", "Our DFT code, HSE06 single point with band energies (5 atoms, 75 k-points, bands at 1 k-point): 8 s on 16 vCPUs (AMD EPYC).", "Our DFT code, r²SCAN DFPT Γ-point phonons, permittivity and Born charges with their ground state (5 atoms, 128 k-points, further k-points of its own for the field's response): 15 s on 4 vCPUs (AMD EPYC).", "pydefect, finite-size charge corrections, 10 runs: 2 to 3 s each on 4 vCPUs (AMD EPYC), summing to 25 s.", "Its runs, timed or not, include those on the perfect crystal, and the semilocal search for the defect's structures."]}}